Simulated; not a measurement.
{"material": "amorphous SiO₂/largely crystalline HfO₂ with an oxide layer of Be, at 10.9×10¹⁴ cations/cm²", "family": "thinner and thicker dipole layers between amorphous silica and largely crystalline hafnia", "design": {"dopant": "Be", "codopant": null, "share": 50, "cations": 12}, "added_cations_1e14_per_cm2": {"Be": 10.88}, "method": "Learned potentials made this structure. NEP89 quenched the two films, and PET-MAD relaxed them, and then, with every mass set to 25 u, melted the middle of the stack at 5000 K, held it at 3200 K for 4.5 ps, cooled it to 1400 K in 9 ps and then to 100 K, and relaxed it. r²SCAN at 500 eV (PAW, Γ point, dipole correction) then relaxed it for up to 12 steps, towards 0.12 eV/Å. Atoms tagged 0 stayed where the potentials put them, and those tagged 2 moved as one body. The undoped stacks' and crystalline oxides' values were calculated beforehand in the DFT code, with the same PAW files. A threshold shift is the vacuum step of a blank, which is the same stack with a layer of HfO₂, less this stack's. The blank's layer has as many cations as this one. What HSE06 adds to the blank is taken from a blank with eight. No cell was tested for whether bonds still join the silica to the hafnia.", "check_against_measurements": "At this dose the method failed its check. With La, Al and Y, mean shifts from the blank were 0.37 V off, where predicting no shift gives 0.29, though the three came out in the measured order. From the stack with no layer, which wasn't the check's zero, they were 0.20 V off. The measured values were interpolated or scaled from other doses, and the other elements and quantities are unchecked at this one. No measured shift was compared for Be.", "limits": "There is no silicon channel, gate metal or fixed charge, and the layer was put at the interface by hand. The potentials have no explicit long-range electrostatics. PET-MAD's energies favour large dipoles more than r²SCAN's do, so it probably exaggerates differences between layers. The slab's free faces can set its gap. The melt's height is fixed by an assumed volume for each oxide, which the added thickness mostly repeats.", "note": "This is one small glass. Its step scatters from glass to glass by 0.6 to 1.2 V, depending on the layer, so only the mean of many is a prediction. A state's shares are as the DFT code divides it among the atoms, and another division would give other shares.", "zero_of_the_shifts": "The blank only adds HfO₂ to HfO₂, which should shift nothing, yet its vacuum step lies 0.41 ± 0.05 V from that of the stack with no layer, for an unknown cause. So the zero of these shifts is unsure by about that much, and those from the blank were mostly more negative than the measured ones. This layer's mean shift is negative from the blank and positive from the stack with no layer, so the calculation doesn't show which way it moves a threshold.", "threshold_shift_of_all_cells_V": {"mean": -0.054, "standard_error": 0.084, "cells": 128, "mean_from_the_stack_with_no_layer": 0.356}, "r2SCAN": {"vacuum_step_hafnia_less_silica_eV": -2.82, "slab_gap_eV": 2.953, "highest_filled_state_shares": {"O": 0.94, "Si": 0.03, "Hf": 0.01, "Be": 0.02}, "lowest_empty_state_shares": {"O": 0.39, "Si": 0.0, "Hf": 0.61, "Be": 0.01}, "threshold_shift_V": 1.362, "largest_force_left_eV_per_angstrom": 0.137, "dopants": {"Be": {"effective_coordination_number": 3.15, "oxygen_bond_angstrom": 1.571, "share_of_its_oxygens_on_Si": 0.29, "share_of_its_oxygens_on_Hf": 0.68}}, "Si_O_Si_bridges": 43, "oxygens_on_one_Si": 10, "O_O_bonds": 0}, "structure_from_the_learned_potentials": {"cell_angstrom": [10.5, 10.5, 28.0], "elements": "O O O O O O O O O Si O O Si Si O Si Si Si O O O O O O O Si O O O O O Si O O O O O O O O O O Si Si Si O Si O O O Si O O O Si Si O O Si Si Si O Si O Si Si O O Si O Si Si O Hf O O O O O O O Hf Hf O O O Hf Hf O Hf O O O Hf Hf O Hf O O O Hf O O O O O O Hf O O O O Hf O O Hf O Hf Hf O O O O Hf O Hf O O O O O Hf O Hf Hf O Hf Hf O Hf O Hf O O O O Be O O Be Be Be Be O Be Be Be Be O Be O Be Be O O O O O", "tags": "100100010010101110101101110110001101111000110010000000101110111110110000222121121221112121122211111112121211212221111122122112111222221221222122111111111111111111111111", "positions_angstrom": [[1.883, 2.533, 10.105], [7.977, 2.748, 6.795], [0.426, 9.484, 7.377], [3.148, 6.599, 11.62], [2.584, 2.646, 5.668], [4.185, 0.449, 6.129], [9.515, 9.741, 5.191], [1.515, 5.75, 9.681], [2.039, 4.202, 7.694], [7.746, 1.691, 7.991], [9.168, 0.733, 13.959], [6.371, 1.012, 7.534], [3.038, 1.879, 9.114], [0.568, 9.525, 5.751], [6.121, 2.149, 11.791], [5.061, 4.342, 9.205], [1.653, 6.061, 11.236], [9.56, 9.828, 8.165], [6.211, 10.416, 10.283], [1.297, 8.131, 5.254], [8.196, 6.19, 10.127], [3.782, 0.553, 9.712], [8.597, 4.931, 5.554], [4.096, 8.032, 15.428], [7.421, 2.178, 9.485], [1.618, 2.988, 11.684], [0.085, 3.268, 6.166], [8.29, 6.902, 12.648], [4.113, 8.724, 12.699], [8.351, 9.051, 7.41], [9.152, 0.88, 7.995], [5.559, 10.349, 6.787], [2.964, 2.518, 12.369], [1.351, 4.613, 11.902], [2.138, 6.81, 7.429], [9.641, 9.182, 12.328], [10.02, 9.308, 9.704], [8.392, 0.805, 11.413], [0.488, 1.977, 15.212], [9.245, 4.48, 8.137], [2.243, 1.184, 7.82], [7.773, 6.522, 7.505], [7.399, 6.16, 11.587], [4.441, 7.584, 11.492], [9.147, 3.828, 6.629], [1.614, 5.299, 5.371], [10.025, 2.194, 13.923], [8.038, 7.598, 5.168], [1.598, 0.23, 5.418], [6.657, 4.666, 8.764], [1.607, 3.85, 6.176], [4.051, 5.562, 8.687], [10.165, 6.702, 6.534], [6.602, 9.758, 5.647], [7.024, 1.259, 10.787], [1.216, 6.734, 6.094], [0.355, 2.264, 12.497], [4.926, 4.28, 10.813], [4.878, 9.863, 9.538], [2.69, 1.112, 6.25], [5.8, 3.726, 12.098], [1.632, 9.638, 11.543], [0.21, 8.843, 11.125], [4.304, 8.495, 10.182], [2.545, 9.381, 12.882], [8.066, 5.465, 8.685], [4.273, 2.942, 8.727], [5.898, 6.923, 11.571], [8.619, 6.443, 6.132], [5.19, 9.317, 8.019], [2.451, 5.576, 8.442], [8.099, 9.102, 5.798], [5.599, 3.913, 21.015], [4.129, 7.414, 22.402], [2.834, 2.167, 22.777], [4.862, 7.881, 18.088], [5.276, 9.163, 22.828], [9.386, 5.541, 18.823], [1.667, 3.952, 17.231], [8.129, 3.915, 20.825], [6.897, 3.724, 17.054], [6.716, 5.663, 21.306], [1.465, 2.166, 21.302], [1.764, 2.134, 19.179], [9.636, 7.529, 17.194], [1.992, 7.02, 17.083], [1.466, 9.165, 21.3], [0.389, 5.621, 17.387], [0.027, 2.163, 22.829], [3.108, 0.526, 18.706], [3.084, 5.311, 14.515], [2.835, 9.168, 22.775], [2.833, 5.669, 22.776], [4.129, 0.413, 22.405], [8.317, 3.77, 18.552], [4.212, 2.524, 18.254], [2.961, 3.972, 18.763], [3.129, 0.167, 13.754], [9.556, 2.084, 18.61], [9.095, 3.444, 14.218], [4.968, 9.721, 14.695], [2.879, 7.415, 20.818], [2.195, 9.216, 19.036], [5.274, 5.663, 22.827], [2.317, 0.974, 16.905], [8.084, 5.666, 22.781], [7.013, 2.095, 19.14], [5.887, 1.875, 17.358], [0.349, 3.916, 21.016], [7.045, 9.098, 19.001], [0.35, 7.416, 21.014], [0.028, 9.165, 22.828], [9.38, 7.415, 22.408], [9.691, 3.881, 16.87], [9.587, 9.068, 19.114], [2.278, 6.898, 15.054], [6.736, 10.005, 13.952], [8.139, 9.996, 15.341], [4.128, 3.912, 22.406], [8.129, 0.415, 20.823], [6.282, 8.973, 16.314], [8.086, 2.167, 22.782], [8.131, 7.414, 20.823], [0.586, 2.178, 17.129], [1.634, 5.702, 19.197], [6.717, 2.165, 21.307], [9.814, 10.323, 16.985], [5.871, 6.179, 16.65], [3.23, 2.634, 14.881], [2.879, 0.415, 20.819], [5.601, 0.415, 21.015], [9.382, 0.414, 22.406], [0.35, 0.415, 21.011], [1.464, 5.666, 21.302], [3.044, 7.342, 18.727], [5.276, 2.164, 22.832], [6.717, 9.164, 21.305], [8.521, 0.311, 18.684], [5.603, 7.414, 21.014], [9.379, 3.914, 22.409], [8.085, 9.167, 22.78], [8.327, 7.354, 18.804], [2.877, 3.915, 20.821], [0.026, 5.665, 22.83], [4.185, 5.533, 18.694], [4.838, 0.923, 15.806], [9.096, 4.364, 15.389], [6.85, 5.865, 19.114], [7.165, 4.614, 11.977], [10.111, 8.973, 17.648], [3.792, 3.98, 14.233], [5.544, 6.149, 18.187], [5.784, 9.225, 17.954], [1.743, 8.37, 13.824], [8.992, 8.04, 13.22], [9.308, 6.907, 15.556], [3.361, 1.531, 15.869], [3.081, 1.768, 13.626], [0.29, 6.157, 15.407], [6.93, 5.197, 16.244], [5.137, 3.916, 13.52], [5.304, 7.611, 16.404], [9.0, 0.098, 12.514], [8.278, 5.657, 15.684], [4.989, 0.08, 18.253], [7.493, 0.704, 16.939], [8.968, 8.274, 14.78], [0.565, 7.269, 11.393]]}, "structure_after_r2SCAN": {"cell_angstrom": [10.5, 10.5, 28.0], "elements": "O O O O O O O O O Si O O Si Si O Si Si Si O O O O O O O Si O O O O O Si O O O O O O O O O O Si Si Si O Si O O O Si O O O Si Si O O Si Si Si O Si O Si Si O O Si O Si Si O Hf O O O O O O O Hf Hf O O O Hf Hf O Hf O O O Hf Hf O Hf O O O Hf O O O O O O Hf O O O O Hf O O Hf O Hf Hf O O O O Hf O Hf O O O O O Hf O Hf Hf O Hf Hf O Hf O Hf O O O O Be O O Be Be Be Be O Be Be Be Be O Be O Be Be O O O O O", "tags": "100100010010101110101101110110001101111000110010000000101110111110110000222121121221112121122211111112121211212221111122122112111222221221222122111111111111111111111111", "positions_angstrom": [[1.996, 2.513, 10.174], [7.977, 2.748, 6.795], [0.426, 9.484, 7.377], [3.177, 6.587, 11.616], [2.584, 2.646, 5.668], [4.185, 0.449, 6.129], [9.515, 9.741, 5.191], [1.523, 5.754, 9.688], [2.039, 4.202, 7.694], [7.746, 1.691, 7.991], [9.267, 0.691, 13.953], [6.371, 1.012, 7.534], [3.076, 1.865, 9.104], [0.568, 9.525, 5.751], [6.144, 2.118, 11.774], [5.067, 4.339, 9.188], [1.674, 6.055, 11.237], [9.56, 9.828, 8.165], [6.245, 10.387, 10.285], [1.297, 8.131, 5.254], [8.235, 6.222, 10.104], [3.815, 0.539, 9.708], [8.597, 4.931, 5.554], [4.405, 7.964, 15.4], [7.428, 2.174, 9.487], [1.684, 3.006, 11.721], [0.085, 3.268, 6.166], [8.326, 6.844, 12.66], [4.201, 8.683, 12.688], [8.351, 9.051, 7.41], [9.152, 0.88, 7.995], [5.559, 10.349, 6.787], [3.003, 2.669, 12.537], [1.35, 4.618, 11.906], [2.138, 6.81, 7.429], [9.678, 9.159, 12.308], [10.061, 9.318, 9.708], [8.423, 0.799, 11.414], [0.738, 1.842, 15.135], [9.245, 4.48, 8.137], [2.243, 1.184, 7.82], [7.773, 6.522, 7.505], [7.456, 6.133, 11.558], [4.493, 7.539, 11.464], [9.147, 3.828, 6.629], [1.614, 5.299, 5.371], [10.178, 2.111, 13.924], [8.038, 7.598, 5.168], [1.598, 0.23, 5.418], [6.657, 4.666, 8.764], [1.607, 3.85, 6.176], [4.051, 5.562, 8.687], [10.165, 6.702, 6.534], [6.602, 9.758, 5.647], [7.056, 1.236, 10.773], [1.216, 6.734, 6.094], [0.44, 2.2, 12.47], [4.952, 4.258, 10.8], [4.908, 9.851, 9.535], [2.69, 1.112, 6.25], [5.886, 3.712, 12.041], [1.691, 9.634, 11.571], [0.264, 8.853, 11.114], [4.34, 8.481, 10.185], [2.643, 9.387, 12.878], [8.066, 5.465, 8.685], [4.292, 2.934, 8.706], [5.94, 6.866, 11.559], [8.619, 6.443, 6.132], [5.19, 9.317, 8.019], [2.451, 5.576, 8.442], [8.099, 9.102, 5.798], [6.088, 3.805, 20.975], [4.618, 7.306, 22.362], [3.323, 2.059, 22.737], [5.273, 7.797, 18.06], [5.765, 9.055, 22.788], [9.855, 5.491, 18.764], [2.072, 3.816, 17.218], [8.618, 3.807, 20.785], [7.303, 3.624, 17.001], [7.205, 5.555, 21.266], [1.954, 2.058, 21.262], [2.256, 2.011, 19.163], [10.051, 7.623, 17.145], [2.414, 6.888, 17.044], [1.955, 9.057, 21.26], [0.845, 5.458, 17.339], [0.516, 2.055, 22.789], [3.538, 0.402, 18.646], [3.244, 5.254, 14.428], [3.324, 9.06, 22.735], [3.322, 5.562, 22.736], [4.618, 0.305, 22.365], [8.735, 3.734, 18.498], [4.659, 2.426, 18.107], [3.401, 3.839, 18.7], [3.306, 0.171, 13.704], [9.986, 2.089, 18.663], [9.307, 3.39, 14.278], [5.135, 9.645, 14.578], [3.368, 7.307, 20.778], [2.615, 9.098, 18.998], [5.763, 5.555, 22.787], [2.76, 0.864, 16.852], [8.573, 5.558, 22.741], [7.457, 1.986, 19.09], [6.361, 1.745, 17.303], [0.838, 3.808, 20.976], [7.488, 8.996, 18.949], [0.839, 7.308, 20.974], [0.517, 9.057, 22.788], [9.869, 7.307, 22.368], [10.093, 3.76, 16.839], [10.027, 8.974, 19.171], [2.564, 6.868, 15.006], [6.917, 9.787, 13.808], [8.244, 9.805, 15.226], [4.617, 3.805, 22.366], [8.618, 0.307, 20.783], [6.61, 8.89, 16.257], [8.574, 2.059, 22.742], [8.62, 7.306, 20.783], [0.945, 1.954, 17.06], [2.092, 5.581, 19.165], [7.206, 2.057, 21.267], [10.6, 10.455, 17.293], [6.201, 6.091, 16.584], [3.534, 2.591, 14.937], [3.368, 0.308, 20.779], [6.09, 0.307, 20.975], [9.871, 0.306, 22.366], [0.84, 0.307, 20.971], [1.953, 5.559, 21.262], [3.472, 7.209, 18.679], [5.765, 2.056, 22.792], [7.206, 9.057, 21.265], [9.036, 0.278, 18.691], [6.092, 7.306, 20.974], [9.868, 3.806, 22.369], [8.574, 9.06, 22.74], [8.801, 7.304, 18.742], [3.366, 3.807, 20.781], [0.515, 5.557, 22.79], [4.627, 5.421, 18.665], [5.254, 0.84, 15.734], [9.44, 4.306, 15.444], [7.31, 5.758, 19.043], [7.266, 4.56, 11.857], [10.671, 8.975, 17.747], [3.943, 3.912, 14.131], [5.968, 6.049, 18.14], [6.207, 9.125, 17.933], [1.9, 8.398, 13.885], [9.135, 7.94, 13.174], [9.685, 6.888, 15.606], [3.824, 1.518, 15.9], [3.177, 1.77, 13.7], [0.626, 6.097, 15.412], [7.287, 5.123, 16.229], [5.316, 3.952, 13.489], [5.646, 7.533, 16.357], [9.036, 0.075, 12.5], [8.676, 5.623, 15.82], [5.437, -0.013, 18.228], [8.018, 0.542, 16.903], [9.237, 8.173, 14.738], [0.607, 7.279, 11.421]]}, "run_times": ["melt and quench of 2 cells with the learned potential PET-MAD, 64 runs (168 atoms): 2,757 to 4,748 s each on 4 vCPUs (AMD EPYC, Intel Xeon).", "r²SCAN relaxation, 128 runs (168 atoms): 110 to 756 s each on 16 vCPUs (AMD EPYC, Intel Xeon).", "HSE06 single point, 4 runs (168 atoms): 396 to 638 s each on 16 vCPUs (AMD EPYC, Intel Xeon)."]}